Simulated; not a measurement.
{"formula": "Ca3Zn2Si4", "space_group": "C2/m", "property": "relaxed structure and formation energy", "method": {"name": "r²SCAN", "program": "dft", "known_error": "On alloys and other crystals with few anions or none in our tests, it missed measured formation enthalpies by 0.05 eV per atom and volumes by 1.5% on average. Its competing phases and elements may have used one too. Put on one zero, their energies agreed within 0.13 meV per atom in nine of ten, but about one magnetic run in fifty ended in another state."}, "notes": ["A learned potential took the relaxation's first steps, and DFT finished it. No distortion of lower symmetry was looked for, except any that an order of spins or orbitals brings, so the crystal may be unstable against one.", "The hull is built from a list of measured and predicted phases of these elements, in the same method. Most of those were relaxed by a learned potential and then loosely by DFT, which in a few left the potential's cell as it was.", "The states at the Fermi level are averaged over about 0.1 eV.", "A label such as Ca1 counts that element's sites, in the structure's order.", "The formation energy is relative to fcc Ca, hcp Zn and diamond Si."], "structure": {"cell": {"a": 11.157, "b": 4.128, "c": 8.236, "beta": 97.66}, "sites": [["Ca", "2a", 0, 0, 0], ["Ca", "4i", 0.3376, 0, 0.3307], ["Zn", "4i", 0.3871, 0, 0.7168], ["Si", "4i", 0.0585, 0, 0.3904], ["Si", "4i", 0.2811, 0, 0.9459]], "relaxed_in": "r²SCAN", "before_relaxation": {"source": "a calculated one from the Open Quantum Materials Database", "space_group": "C2/m", "cell": {"a": 11.151, "b": 4.151, "c": 8.255, "beta": 98.26}, "sites": [["Ca", "2a", 0, 0, 0], ["Ca", "4i", 0.3379, 0, 0.3298], ["Zn", "4i", 0.3862, 0, 0.7162], ["Si", "4i", 0.0589, 0, 0.3917], ["Si", "4i", 0.2821, 0, 0.9481]]}}, "values": {"formation_energy_eV_per_atom": -0.514, "energy_above_hull_meV_per_atom": 6, "cohesive_energy_eV_per_atom": 3.61, "band_gap_eV": 0.0, "states_at_fermi_level_per_eV_per_atom": 0.23, "unenhanced_sommerfeld_coefficient_mJ_per_K2_per_mol_of_atoms": 0.55, "density_g_per_cm3": 3.21, "volume_Å3_per_atom": 20.88, "magnetic_order": "none", "dimensions_of_bonding": 3, "is_polar": false, "nearest_neighbours_Å": {"Zn–Si": 2.36, "Ca–Si": 3.15, "Ca–Zn": 3.15}, "neighbours": {"Ca1": "8 Si (4 at 3.18, 2 at 3.19 and 2 at 3.23 Å) and 4 Zn at 3.24 Å", "Ca2": "4 Zn (2 at 3.15 and 2 at 3.23 Å) and 8 Si at 3.15 to 3.22 Å", "Zn": "3 Si at 2.36 Å and 6 Ca (2 at 3.15, 2 at 3.23 and 2 at 3.24 Å)", "Si1": "2 Zn at 2.36 Å, 1 Si at 2.36 Å and 6 Ca (3 at 3.19, 2 at 3.20 and 1 at 3.22 Å)", "Si2": "1 Zn at 2.36 Å, 2 Si at 2.39 Å and 6 Ca at 3.15 to 3.23 Å"}, "lowest_mixture_of_other_formulas": [{"formula": "Ca2ZnSi3", "space_group": "Fmmm", "share_of_atoms": 0.667, "formation_energy_eV_per_atom": -0.498, "structure_is_by_analogy": true}, {"formula": "CaZnSi", "space_group": "P6_3/mmc", "share_of_atoms": 0.333, "formation_energy_eV_per_atom": -0.53, "structure_is_from": "the Materials Project"}], "energy_above_that_mixture_meV_per_atom": -5}, "notes_on_the_results": {"notes": ["The crystal lies 6 meV per atom above another structure of this formula, one from our own calculations in space group P-62m. That structure has a formation energy of −0.519 eV per atom and 20.9 Å³ per atom, and is listed with 9 atoms in its primitive cell. On its own mesh of k-points, that structure's gap is zero in r²SCAN.", "The relaxed crystal is itself among the listed phases, one from OQMD.", "No moments survive from a start with parallel spins.", "Its electrons could fill whole bands, but these overlap the next by at least 0.88 eV."]}, "run_times": {"relaxation_and_ground_state": ["The learned potential PET-MAD, first guess at the structure, which DFT may not use (9 atoms): 12 s on 4 vCPUs (Intel Xeon).", "r²SCAN single point, 2 runs (9 atoms): 12 s (48 k-points, spin-polarised) and 12 s (200 k-points, light settings) on 4 vCPUs (AMD EPYC).", "r²SCAN single point, 2 runs (9 atoms): 8 s (200 k-points, spin-polarised, light settings) and 9 s (480 k-points) on 16 vCPUs (AMD EPYC).", "r²SCAN relaxation (9 atoms, 225 k-points, 5 steps): 11 s on 16 vCPUs (AMD EPYC).", "r²SCAN single point with band energies (9 atoms, 240 k-points, bands at 347 k-points): 22 s on 16 vCPUs (AMD EPYC).", "Together these used 16 vCPU-minutes."]}}